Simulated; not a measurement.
{"formula": "SrCa3Cu2O6", "space_group": "Cm", "property": "magnetic ordering temperature, exchange couplings and magnons", "method": {"name": "r²SCAN linear response, with a classical Monte Carlo", "program": "The DFT code and UppASD 6.0.2", "known_error": "On insulators it came within a fifth of the measured ordering temperature for 10 of 16 in our first test, but within a quarter for only 3 of 11 in a second, where it gave 0.5 to 5 times the measured one."}, "notes": ["The spins are turned slightly, with all the electrons free to relax, and the energy is mapped on E = −Σ J e·e over pairs of unit vectors, so a positive J favours parallel spins.", "The response is on a k-mesh of 75 points, with 252 empty bands and a smearing of 0.05 eV.", "The response leaves out the U with which the crystal was relaxed.", "The Curie–Weiss temperature is much rougher than an ordering temperature, and can have the wrong sign where couplings compete.", "A coupling's neighbours are the number of such pairs that an atom of its first site has, on average.", "With the same couplings, quantum spins S would have mean-field and Curie–Weiss temperatures (S + 1)/S times as large as these classical ones.", "On Cu, r²SCAN's magnons are probably too high, as Sr₂CuO₂Cl₂'s are by over half.", "An element's sites are numbered as they come in the structure.", "The remaining notes are on the crystal's structure and ground state.", "In our tests on ten oxides and oxychlorides of divalent Cu, the gap in r²SCAN with a U missed measured ones by 0.4 eV on average, and was from 1.0 too narrow to 0.4 too wide.", "r²SCAN+U can choose the wrong magnetic order, or give one to a crystal that really has none."], "caution": "Some of these results are doubtful; see the notes after them.", "structure": {"cell": {"a": 12.75, "b": 3.81, "c": 6.625, "beta": 105}, "sites": [["Sr", "2a", 0, 0, 0], ["Ca", "2a", -0.0015, 0, 0.4994], ["Ca", "2a", 0.2973, 0, 0.1512], ["Ca", "2a", 0.2983, 0, 0.6471], ["Cu", "2a", 0.6481, 0, 0.8145], ["Cu", "2a", 0.6497, 0, 0.3342], ["O", "2a", 0.1524, 0, 0.3343], ["O", "2a", 0.1512, 0, 0.8161], ["O", "2a", 0.4885, 0, 0.2561], ["O", "2a", 0.4878, 0, 0.7322], ["O", "2a", 0.805, 0, 0.9038], ["O", "2a", 0.8089, 0, 0.4044]], "relaxed_in": "r²SCAN+U (U = 3 eV on Cu)", "starting_structure": "a calculated one from the Materials Project"}, "values": {"neel_temperature_K": null, "mean_field_temperature_K": 481, "curie_weiss_temperature_K": -367, "model_keeps_the_order": true, "magnon_bandwidth_meV": 488, "fastest_magnon_speed_km_per_s": 270, "mean_spins_with_what_they_induce_μB": {"Cu1": 0.58, "Cu2": 0.59}, "chief_couplings": [{"pair": "Cu1–Cu2", "distance_Å": 3.19, "neighbours": 1, "spins": "opposed", "J_meV": -0.8}, {"pair": "Cu1–Cu2", "distance_Å": 3.44, "neighbours": 1, "spins": "opposed", "J_meV": -0.7}, {"pair": "Cu1–Cu1", "distance_Å": 3.81, "neighbours": 2, "spins": "opposed", "J_meV": -53.7}, {"pair": "Cu1–Cu1", "distance_Å": 7.62, "neighbours": 2, "spins": "parallel", "J_meV": 7.8}, {"pair": "Cu2–Cu2", "distance_Å": 3.81, "neighbours": 2, "spins": "opposed", "J_meV": -53.1}, {"pair": "Cu2–Cu2", "distance_Å": 6.65, "neighbours": 2, "spins": "parallel", "J_meV": -0.11}, {"pair": "Cu2–Cu2", "distance_Å": 6.65, "neighbours": 2, "spins": "opposed", "J_meV": -0.06}, {"pair": "Cu2–Cu2", "distance_Å": 7.62, "neighbours": 2, "spins": "parallel", "J_meV": 7.2}]}, "ground_state": {"method": "r²SCAN+U", "program": "dft", "energy_above_hull_meV_per_atom": 12, "magnetic_order": "antiferromagnetic"}, "notes_on_the_results": {"notes": ["In this calculation it is an insulator.", "All of one atom's couplings add up to: Cu1 +125, Cu2 +122 meV. In such a sum each counts as positive where it favours this order. The model fades them out between 7 and 14 Å, and each sum is of the faded ones, though the chief couplings are given whole. In the model, parallel spins lie 109 meV per spin above this order, with the structure held.", "In the model this order is stable against every small turn, so no spiral, canting or other order lies lower.", "In a classical Monte Carlo (UppASD) it orders at 62 K, against 481 K in mean field. Its couplings of over a twentieth of the strongest join the spins only into chains. The Monte Carlo's figure then rests on what little holds the order together, and on the shape of the sample that was simulated, so it isn't given as a value. Whether and where the real crystal orders would also depend on quantum fluctuations and on the anisotropy, which is left out.", "The magnons are from linear spin-wave theory without anisotropy. The long waves' speed in the slowest direction couldn't be settled."]}, "run_times": {"this_property": ["r²SCAN single point (24 atoms, 48 k-points, spin-polarised, light settings): 39 s on 16 vCPUs (AMD EPYC).", "r²SCAN single point with exchange couplings (24 atoms, 75 k-points, spin-polarised): 14 min on 16 vCPUs (AMD EPYC).", "UppASD, classical Heisenberg Monte Carlo temperature scan with the model's ground state and spin waves (4 spins and 288 couplings per cell, supercells of some thousands of spins): 18 s on 16 vCPUs (Intel Xeon).", "Together these used 3.9 vCPU-hours."]}}